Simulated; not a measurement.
{"formula": "K2Pb(SO4)2", "space_group": "R-3m", "property": "infrared spectrum", "method": {"name": "r²SCAN, from the harmonic vibrations at Γ and the Born charges", "program": "dft", "known_error": "In our tests of r²SCAN on 200 measured infrared and Raman lines of 41 crystals, half of the frequencies were within 1.6% and nine in ten within 7%, soft ones worst, but no intensity was compared with a measurement."}, "notes": ["By symmetry, the optical modes are 5A1g + 6Eg, seen in Raman spectra alone; 5A2u + 6Eu, seen in infrared spectra alone; and A1u + A2g, seen in neither.", "Only a few kinds of bond are examined in naming a mode's motion, so it may also stretch others.", "The lines are at their harmonic, transverse frequencies. Stability away from Γ wasn't calculated. Intensities are areas, averaged over directions and for a mole of the formula as it's written. A relative one has the largest as 100, and is null where symmetry forbids the line. Brackets give the direction of the field that is absorbed. Only the main shares of the kinetic energy are given.", "The values leave out spin–orbit coupling.", "The remaining notes are on the crystal's structure and ground state.", "The gap in r²SCAN is typically 20 to 30% too narrow, by our tests.", "With spin–orbit coupling a gap in r²SCAN is usually too narrow, so it needn't be nearer the real one than the gap without."], "caution": "Some of these results are doubtful; see the notes after them.", "structure": {"cell": {"a": 5.495, "c": 20.831}, "sites": [["K", "6c", 0, 0, 0.2019], ["Pb", "3a", 0, 0, 0], ["S", "6c", 0, 0, 0.4022], ["O", "6c", 0, 0, 0.3315], ["O", "18h", 0.1471, 0.8529, 0.5734]], "relaxed_in": "r²SCAN", "starting_structure": "a measured one from the Crystallography Open Database"}, "values": {"infrared_active_lines": 11, "strongest_line_cm-1": 1063, "its_intensity_km_per_mol": 4473, "total_intensity_km_per_mol": 7259, "highest_polar_longitudinal_frequency_cm-1": 1169, "lines": [{"frequency_cm-1": 26, "symmetry": "Eu (⊥ c)", "relative_intensity": 4, "raman_active": false, "kinetic_energy": "Pb 45%, O 41%"}, {"frequency_cm-1": 109, "symmetry": "A2u (∥ c)", "relative_intensity": 3, "raman_active": false, "kinetic_energy": "Pb 52%, O 28%, S 18%"}, {"frequency_cm-1": 120, "symmetry": "Eg", "relative_intensity": null, "raman_active": true, "kinetic_energy": "O 49%, K 29%, S 22%", "motion": "shifts SO₄ groups"}, {"frequency_cm-1": 121, "symmetry": "Eu (⊥ c)", "relative_intensity": 0, "raman_active": false, "kinetic_energy": "K 49%, O 42%"}, {"frequency_cm-1": 135, "symmetry": "A1g", "relative_intensity": null, "raman_active": true, "kinetic_energy": "K 94%"}, {"frequency_cm-1": 142, "symmetry": "A2g", "relative_intensity": null, "raman_active": false, "kinetic_energy": "O 100%", "motion": "turns SO₄ groups"}, {"frequency_cm-1": 147, "symmetry": "A1u", "relative_intensity": null, "raman_active": false, "kinetic_energy": "O 100%", "motion": "turns SO₄ groups"}, {"frequency_cm-1": 147, "symmetry": "Eg", "relative_intensity": null, "raman_active": true, "kinetic_energy": "K 51%, O 44%"}, {"frequency_cm-1": 151, "symmetry": "A2u (∥ c)", "relative_intensity": 4, "raman_active": false, "kinetic_energy": "K 82%"}, {"frequency_cm-1": 158, "symmetry": "Eu (⊥ c)", "relative_intensity": 14, "raman_active": false, "kinetic_energy": "O 61%, K 29%"}, {"frequency_cm-1": 172, "symmetry": "A1g", "relative_intensity": null, "raman_active": true, "kinetic_energy": "O 59%, S 35%", "motion": "shifts SO₄ groups"}, {"frequency_cm-1": 172, "symmetry": "Eg", "relative_intensity": null, "raman_active": true, "kinetic_energy": "O 75%, K 20%", "motion": "turns SO₄ groups"}, {"frequency_cm-1": 438, "symmetry": "Eu (⊥ c)", "relative_intensity": 2, "raman_active": false, "kinetic_energy": "O 100%", "motion": "bends SO₄ groups"}, {"frequency_cm-1": 443, "symmetry": "Eg", "relative_intensity": null, "raman_active": true, "kinetic_energy": "O 100%", "motion": "bends SO₄ groups"}, {"frequency_cm-1": 596, "symmetry": "Eu (⊥ c)", "relative_intensity": 8, "raman_active": false, "kinetic_energy": "O 76%, S 24%", "motion": "bends SO₄ groups"}, {"frequency_cm-1": 601, "symmetry": "Eg", "relative_intensity": null, "raman_active": true, "kinetic_energy": "O 77%, S 23%", "motion": "bends SO₄ groups"}, {"frequency_cm-1": 605, "symmetry": "A2u (∥ c)", "relative_intensity": 5, "raman_active": false, "kinetic_energy": "O 78%, S 22%", "motion": "bends SO₄ groups"}, {"frequency_cm-1": 635, "symmetry": "A1g", "relative_intensity": null, "raman_active": true, "kinetic_energy": "O 83%, S 17%", "motion": "bends SO₄ groups"}, {"frequency_cm-1": 970, "symmetry": "A2u (∥ c)", "relative_intensity": 0, "raman_active": false, "kinetic_energy": "O 99%", "motion": "stretches S–O symmetrically"}, {"frequency_cm-1": 975, "symmetry": "A1g", "relative_intensity": null, "raman_active": true, "kinetic_energy": "O 100%", "motion": "stretches S–O symmetrically"}, {"frequency_cm-1": 1063, "symmetry": "Eu (⊥ c)", "relative_intensity": 100, "raman_active": false, "kinetic_energy": "O 54%, S 46%", "motion": "stretches S–O antisymmetrically"}, {"frequency_cm-1": 1068, "symmetry": "Eg", "relative_intensity": null, "raman_active": true, "kinetic_energy": "O 55%, S 45%", "motion": "stretches S–O antisymmetrically"}, {"frequency_cm-1": 1124, "symmetry": "A2u (∥ c)", "relative_intensity": 21, "raman_active": false, "kinetic_energy": "O 58%, S 42%", "motion": "stretches S–O antisymmetrically"}, {"frequency_cm-1": 1142, "symmetry": "A1g", "relative_intensity": null, "raman_active": true, "kinetic_energy": "O 55%, S 45%", "motion": "stretches S–O antisymmetrically"}]}, "ground_state": {"method": "r²SCAN", "program": "dft", "energy_above_hull_meV_per_atom": 0, "magnetic_order": "none"}, "notes_on_the_results": {"notes": ["The Born charges, as means over directions and each element's atoms, are 1.29 for K, 3.18 for Pb, 3.56 for S and −1.61 for O. A line's dipole needn't follow from the mean Born charges, since their principal values run from 2.58 to 4.06 for S and from −2.73 to −1.05 for O.", "The polar mode at 26 cm⁻¹ is so soft that a small error in the forces would move it far.", "The remaining notes are on the crystal's structure and ground state.", "Learned potentials relaxed some other structures of this formula and put them higher, and DFT didn't calculate them, so one may still be lower."]}, "run_times": {"this_property": ["r²SCAN DFPT Γ-point phonons, permittivity and Born charges with their ground state (13 atoms, 108 k-points, further k-points of its own for the field's response): 24 s on 16 vCPUs (AMD EPYC)."]}}